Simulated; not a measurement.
{"formula": "ScMgHf2", "space_group": "P4mm", "property": "orbital make-up of the electronic states", "method": {"name": "r²SCAN, with Löwdin's projections of the states", "program": "our DFT code", "known_error": "In our tests on 61 crystals, our DFT code and VASP agreed within 0.05 eV on a centre and 1 point on a share nine times in ten, but another choice of orbitals often changes a share by 10 to 60% of itself, and typically moves a centre by 0.1 eV, or by 0.3 for an early metal's d and 0.7 for a metal's p."}, "notes": ["Our DFT code projects the states on free atoms' orbitals, made orthogonal by Löwdin's method, and our own script averages over energy, so counts and shares are approximate.", "A shell's centre is the mean energy of the middle 80% of its filled states, over all its element's atoms, and its marks are the means around their 10% and 90% points. Its count includes its share of the bonds, so a formally empty shell has one too.", "Energies are from the Fermi level, and states are counted down to −17 eV. A shell may have gaps between its marks, so its centre is a mean and needn't be a level. Weight in a distant band can pull a mark far out, and the centre too.", "Densities of states are of both spins, and are converged to about 5%, except beside narrow peaks and in dips. Those at the Fermi level are averaged over about 0.1 eV, so beside a steep edge they take in its tail.", "The rest of the states lies in shells that aren't named, such as most elements' outer s, or in no orbital, as between the atoms. Most metals' empty p shells aren't projected on, so their neighbours' counts and shares take in part of that weight.", "The d shell of Sc is wide enough to take in part of the neighbours' states, so its weight in the filled states and at the Fermi level can be too high.", "These states are calculated without spin–orbit coupling, which would split Hf 5d.", "The remaining notes are on the crystal's structure and ground state.", "r²SCAN can give a metal moments that are too large, or that the real one lacks, and can choose the wrong order."], "values": {"filled_shells": {"Sc 3d": {"electrons_per_atom": 1.9, "centre_eV": -1.0, "lower_mark_eV": -2.6, "upper_mark_eV": -0.2}, "Hf 5d": {"electrons_per_atom": 3.2, "centre_eV": -1.59, "lower_mark_eV": -3.2, "upper_mark_eV": -0.4}}, "states_at_the_fermi_level_per_eV_per_atom": 0.72, "mean_states_per_eV_per_atom_in_ranges_from_the_fermi_level": {"−1.5 to 0 eV": 0.94, "−0.3 to 0 eV": 0.82, "0 to 0.3 eV": 0.99, "0 to 1.5 eV": 1.07}, "shares_at_the_fermi_level_percent": {"Hf 5d": 47, "Sc 3d": 32, "the rest": 21}, "states_at_the_fermi_level_per_eV_per_atom_of_its_element": {"Sc 3d": 0.92, "Hf 5d": 0.67}}, "structure": {"cell": {"a": 3.172, "c": 9.103}, "sites": [["Sc", "1a", 0, 0, 0], ["Mg", "1b", 0.5, 0.5, 0.2581], ["Hf", "1a", 0, 0, 0.5121], ["Hf", "1b", 0.5, 0.5, 0.7452]], "relaxed_in": "r²SCAN", "starting_structure": "a calculated one from the Alexandria database"}, "ground_state": {"method": "r²SCAN", "program": "our DFT code", "energy_above_hull_meV_per_atom": 44, "magnetic_order": "antiferromagnetic"}, "notes_on_the_results": {"notes": ["Within 1.5 eV of the Fermi level the density of states, per eV and atom and averaged over about 0.1 eV, is highest (1.35) at +1.30 eV. Within 1.5 eV of the Fermi level it is lowest (0.72) at the Fermi level."]}, "run_times": {"this_property": ["Our DFT code, r²SCAN single point with density of states (8 atoms, 363 k-points, 1,764-point k-mesh for the density of states, spin-polarised): 90 s on 16 vCPUs (AMD EPYC)."]}}